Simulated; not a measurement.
{"formula": "Zr3Rh2PtZn3", "space_group": "P-62m", "property": "relaxed structure and formation energy", "method": {"name": "r²SCAN", "program": "dft", "known_error": "On alloys and other crystals with few anions or none in our tests, it missed measured formation enthalpies by 0.05 eV per atom and volumes by 1.5% on average. Its competing phases and elements may have used any of our builds. Put on one zero, their energies agreed within 0.13 meV per atom in nine of ten, but about one magnetic run in fifty ended in another state."}, "notes": ["A learned potential took the relaxation's first steps, and DFT finished it. No distortion of lower symmetry was looked for, except any that an order of spins or orbitals brings, so the crystal may be unstable against one.", "The values with spin–orbit coupling rest on a further run, with no atom moved. All the others leave it out.", "The hull is built from a list of measured and predicted phases of these elements, in the same method. Most of those were relaxed by a learned potential and then loosely by DFT, which in a few left the potential's cell as it was.", "In our tests the cohesive energies of 22 transition metals missed by 0.4 eV per atom on average, and a compound carries its elements' errors in proportion.", "The states at the Fermi level are averaged over about 0.1 eV.", "The formation energy is relative to ω-Zr (lower in r²SCAN than its usual form), fcc Rh, fcc Pt and hcp Zn.", "Our list of phases has no other structure of this formula, so none was compared."], "values": {"formation_energy_eV_per_atom": -0.75, "energy_above_hull_meV_per_atom": 44, "cohesive_energy_eV_per_atom": 4.98, "band_gap_eV": 0.0, "states_at_fermi_level_per_eV_per_atom": 0.7, "unenhanced_sommerfeld_coefficient_mJ_per_K2_per_mol_of_atoms": 1.65, "density_g_per_cm3": 9.47, "volume_Å3_per_atom": 16.96, "magnetic_order": "none", "formation_energy_with_spin_orbit_eV_per_atom": -0.746, "band_gap_with_spin_orbit_eV": 0.0, "states_at_fermi_level_with_spin_orbit_per_eV_per_atom": 0.7, "dimensions_of_bonding": 3, "is_polar": false, "nearest_neighbours_Å": {"Pt–Zn": 2.57, "Rh–Zn": 2.64, "Zr–Rh": 2.78}, "neighbours": {"Zr": "4 Rh at 2.78 Å, 1 Pt at 2.87 Å, 6 Zn (2 at 2.92 and 4 at 3.07 Å) and 2 Zr at 3.47 Å", "Rh": "3 Zn at 2.64 Å and 6 Zr at 2.78 Å", "Pt": "6 Zn at 2.57 Å and 3 Zr at 2.87 Å", "Zn": "2 Pt at 2.57 Å, 2 Rh at 2.64 Å and 6 Zr (2 at 2.92 and 4 at 3.07 Å)"}, "shortest_distances_of_other_pairs_Å": {"Zn–Zn": 3.29, "Rh–Rh": 3.47, "Pt–Pt": 3.47}, "lowest_mixture_of_other_formulas": [{"formula": "ZrRhZn", "space_group": "Cmcm", "share_of_atoms": 0.667, "formation_energy_eV_per_atom": -0.735, "structure_is_from": "Alexandria"}, {"formula": "ZrPtZn", "space_group": "Cmcm", "share_of_atoms": 0.333, "formation_energy_eV_per_atom": -0.914, "structure_is_from": "Alexandria"}], "energy_above_that_mixture_meV_per_atom": 44}, "structure": {"cell": {"a": 7.123, "c": 3.474}, "sites": [["Zr", "3f", 0.4033, 0, 0], ["Rh", "2d", "1/3", "2/3", 0.5], ["Pt", "1a", 0, 0, 0], ["Zn", "3g", 0.7334, 0, 0.5]], "relaxed_in": "r²SCAN", "before_relaxation": {"source": "a calculated one from the Open Quantum Materials Database", "space_group": "P-62m", "cell": {"a": 7.232, "c": 3.433}, "sites": [["Zr", "3f", 0.3993, 0, 0], ["Rh", "2d", "1/3", "2/3", 0.5], ["Pt", "1a", 0, 0, 0], ["Zn", "3g", 0.7305, 0, 0.5]]}}, "notes_on_the_results": {"notes": ["No lower state came from starting with parallel or opposed spins."]}, "run_times": {"relaxation_and_ground_state": ["The learned potential PET-MAD, first guess at the structure, which DFT may not use (9 atoms): 15 s on 4 vCPUs (AMD EPYC).", "r²SCAN single point, 9 runs: from 10 s (9 atoms, 250 k-points, light settings) to 32 s (18 atoms, 5×5×5 k-mesh, spin-polarised, light settings) on 4 vCPUs (AMD EPYC), summing to 2.9 min.", "r²SCAN single point, 3 runs (18 atoms, 180 k-points, spin-polarised, light settings): 25 to 26 s each on 16 vCPUs (AMD EPYC), summing to 76 s.", "r²SCAN relaxation (9 atoms, 297 k-points, 5 steps): 22 s on 4 vCPUs (AMD EPYC).", "r²SCAN relaxation (9 atoms, 686 k-points, 4 steps): 11 s on 16 vCPUs (AMD EPYC).", "r²SCAN single point with band energies (9 atoms, 396 k-points, bands at 140 k-points): 13 s on 16 vCPUs (AMD EPYC).", "r²SCAN single point with density of states (9 atoms, 144 k-points, 1,152-point k-mesh for the density of states): 24 s on 4 vCPUs (AMD EPYC).", "r²SCAN+SOC single point with density of states (9 atoms, 144 k-points, 1,152-point k-mesh for the density of states): 22 s on 16 vCPUs (AMD EPYC).", "Together these used 48 vCPU-minutes."]}}